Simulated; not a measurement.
{"formula": "BaSr2Ca2F10", "space_group": "I4/mmm", "property": "phonon spectrum", "method": {"name": "harmonic phonons by finite displacements in r²SCAN", "program": "The DFT code for the forces and phonopy 4.13 for the interpolation, with our own scripts for the force constants and sums", "known_error": "In our tests of r²SCAN on insulators without moments, the highest optical frequency at Γ, without any longitudinal shift, was typically 1.3% from the measured one (91 crystals) and the entropy at 298 K 1.2% (62), with nine in ten within about 6 and 4%, but one soft polar mode was 30% too low."}, "notes": ["The force constants are from frozen waves at 4 distinct wavevectors, on a superlattice that is at least 8 Å across.", "The LO–TO splitting is from Born charges and ε∞ found by perturbation theory with r²SCAN.", "The optical frequencies at Γ are without the shift of the longitudinal modes.", "On a superlattice under 10 Å across the displacements may be off by 5% or more, since it has few of the long waves on which they rest.", "The sums over the modes are given whether or not the crystal survives to each temperature, and leave out anharmonicity and thermal expansion.", "An instability between the calculated wavevectors could be missed, as could a weak one to a uniform strain.", "The Debye temperature is that of a Debye spectrum with the same mean frequency, and can lie far from the usual one, which rests on the sound waves.", "The dispersion's lines are in the reciprocal axes of the conventional cell, and run from Γ up to the wave that doubles the primitive cell. A point with * is interpolated, which is least sure for the lowest branches, and can make a real mode imaginary. At ζ = 0 the longitudinal modes have their shift for that direction. On a superlattice under 10 Å across, a low mode with * can be off by half or more, as one was in our test of HfVGe.", "Wavevectors q are in the reciprocal axes of the conventional cell.", "The remaining notes are on the crystal's structure and ground state.", "The gap of a halide in r²SCAN is typically 25 to 35% too narrow, by our tests."], "structure": {"cell": {"a": 4.029, "c": 29.048}, "sites": [["Ba", "2a", 0, 0, 0], ["Sr", "4e", 0, 0, 0.3918], ["Ca", "4e", 0, 0, 0.2044], ["F", "4d", 0, 0.5, 0.25], ["F", "8g", 0, 0.5, 0.0576], ["F", "8g", 0, 0.5, 0.1585]], "relaxed_in": "r²SCAN", "starting_structure": "a calculated one, made by putting other elements into a structure from the Materials Project or the Crystallography Open Database and relaxing it with the learned potential PET-OMat"}, "values": {"has_imaginary_modes": false, "highest_frequency_cm-1": 425, "optical_frequencies_at_gamma_cm-1": [60, 60, 62, 62, 99, 99, 129, 131, 149, 149, 154, 169, 169, 193, 196, 196, 206, 207, 207, 215, 215, 216, 216, 228, 241, 253, 264, 277, 277, 293, 293, 297, 297, 298, 298, 300, 300, 318, 368, 381, 404, 407], "highest_longitudinal_frequency_at_gamma_cm-1": 425, "frequencies_at_zone_boundary_cm-1": {"q = (0, 0, 1)": [26, 26, 36, 36, 62, 73, 84, 84, 90, 90, 147, 151, 151, 168, 168, 173, 189, 197, 197, 206, 206, 214, 215, 215, 216, 216, 221, 256, 270, 277, 277, 293, 293, 297, 297, 298, 298, 300, 300, 317, 366, 387, 390, 405, 425], "q = (1/2, 0, 1/2)": [70, 87, 88, 95, 96, 120, 134, 137, 140, 140, 161, 178, 185, 201, 202, 205, 206, 217, 217, 226, 229, 229, 231, 237, 250, 252, 253, 255, 256, 257, 258, 263, 264, 267, 272, 272, 284, 287, 316, 321, 330, 338, 340, 358, 359], "q = (1/2, 1/2, 0)": [90, 90, 102, 112, 114, 133, 133, 133, 135, 156, 162, 168, 170, 172, 177, 178, 178, 180, 181, 185, 199, 201, 201, 214, 215, 223, 226, 242, 244, 264, 264, 282, 283, 285, 285, 305, 309, 313, 323, 323, 339, 340, 358, 360, 363]}, "dispersion_cm-1": {"(ζ, 0, 0)": {"ζ = 0": [0, 0, 0, 60, 60, 62, 62, 99, 99, 129, 131, 149, 149, 154, 169, 169, 193, 196, 196, 206, 207, 209, 215, 215, 216, 228, 241, 253, 264, 277, 277, 292, 293, 293, 297, 298, 298, 300, 300, 318, 368, 381, 404, 404, 407], "ζ = 1/2*": [70, 87, 88, 95, 96, 120, 134, 137, 140, 140, 161, 178, 185, 200, 202, 205, 207, 217, 217, 226, 229, 229, 231, 236, 251, 252, 253, 255, 256, 257, 258, 264, 264, 266, 272, 272, 284, 287, 317, 319, 330, 338, 341, 358, 360], "ζ = 1": [26, 26, 36, 36, 62, 73, 84, 84, 90, 90, 147, 151, 151, 168, 168, 173, 189, 197, 197, 206, 206, 214, 215, 215, 216, 216, 221, 256, 270, 277, 277, 293, 293, 297, 297, 298, 298, 300, 300, 317, 366, 387, 390, 405, 425]}, "(ζ, ζ, 0)": {"ζ = 0": [0, 0, 0, 60, 60, 62, 62, 99, 99, 129, 131, 149, 149, 154, 169, 169, 193, 196, 196, 206, 207, 209, 215, 215, 216, 228, 241, 253, 264, 277, 277, 292, 293, 293, 297, 298, 298, 300, 300, 318, 368, 381, 404, 404, 407], "ζ = 1/4*": [75, 78, 93, 105, 105, 111, 123, 128, 149, 150, 161, 162, 164, 171, 188, 193, 198, 198, 201, 206, 215, 216, 217, 223, 240, 240, 247, 252, 253, 256, 256, 260, 265, 274, 288, 301, 305, 306, 316, 323, 332, 348, 349, 360, 393], "ζ = 1/2": [90, 90, 102, 112, 114, 133, 133, 133, 135, 156, 162, 168, 170, 172, 177, 178, 178, 180, 181, 185, 199, 201, 201, 214, 215, 223, 226, 242, 244, 264, 264, 282, 283, 285, 285, 305, 309, 313, 323, 323, 339, 340, 358, 360, 363]}, "(0, 0, ζ)": {"ζ = 0": [0, 0, 0, 60, 60, 62, 62, 99, 99, 129, 131, 149, 149, 154, 169, 169, 193, 196, 196, 207, 207, 207, 215, 215, 216, 216, 241, 253, 264, 277, 277, 293, 293, 297, 297, 298, 298, 300, 300, 318, 368, 380, 396, 404, 425], "ζ = 1/2*": [15, 15, 34, 47, 47, 75, 75, 96, 96, 100, 150, 150, 150, 156, 168, 168, 197, 197, 200, 201, 206, 206, 215, 215, 216, 216, 233, 254, 268, 277, 277, 293, 293, 297, 297, 298, 298, 300, 300, 317, 367, 383, 394, 405, 425], "ζ = 1": [26, 26, 36, 36, 62, 73, 84, 84, 90, 90, 147, 151, 151, 168, 168, 173, 189, 197, 197, 206, 206, 214, 215, 215, 216, 216, 221, 256, 270, 277, 277, 293, 293, 297, 297, 298, 298, 300, 300, 317, 366, 387, 390, 405, 425]}}, "density_of_states": {"bin_width_cm-1": 25, "percent_of_modes": [0, 1, 2, 6, 6, 6, 9, 8, 14, 10, 9, 11, 6, 5, 4, 2, 1]}, "mean_frequency_cm-1": 222, "mean_frequency_by_element_cm-1": {"Ba": 119, "Sr": 153, "Ca": 202, "F": 249}, "debye_temperature_of_the_mean_frequency_K": 425, "widest_gap_cm-1": 0, "zero_point_energy_meV_per_atom": 41.2, "vibrational_free_energy_meV_per_atom": {"50 K": 41, "100 K": 39, "200 K": 26, "298 K": 3, "600 K": -109, "1000 K": -317}, "vibrational_entropy_J_per_K_mol_atoms": {"50 K": 1.6, "100 K": 6.9, "200 K": 18.2, "298 K": 26.7, "600 K": 43.2, "1000 K": 55.7}, "isochoric_heat_capacity_J_per_K_mol_atoms": {"50 K": 3.9, "100 K": 12.0, "200 K": 20.0, "298 K": 22.5, "600 K": 24.3, "1000 K": 24.7}, "isochoric_specific_heat_at_298_K_J_per_g_K": 0.578, "mean_on_site_force_constant_N_per_m": {"Ba": 144, "Sr": 142, "Ca": 108, "F": 75}, "rms_displacement_along_one_axis_at_298_K_Å": {"Ba": 0.083, "Sr": 0.081, "Ca": 0.088, "F": 0.103}, "rms_displacement_along_one_axis_at_0_K_Å": {"Ba": 0.036, "Sr": 0.039, "Ca": 0.049, "F": 0.064}, "rms_displacement_by_axis_at_298_K_Å": {"Ba": {"c": 0.08, "perpendicular to c": 0.085}, "Sr": {"c": 0.081, "perpendicular to c": 0.081}, "Ca": {"c": 0.087, "perpendicular to c": 0.088}, "F": {"c": 0.101, "perpendicular to c": 0.104}}}, "ground_state": {"method": "r²SCAN", "program": "dft", "energy_above_hull_meV_per_atom": 32, "magnetic_order": "none"}, "notes_on_the_results": {"notes": ["The zone's boundary is listed only where a wave doubles the cell. The softest mode there has 39% of its kinetic energy on Ba, 32% on Sr and 27% on F, and moves the atoms mostly perpendicular to c.", "The spectrum has no gap wider than 6 cm⁻¹."]}, "run_times": {"this_property": ["r²SCAN single point, 13 runs (15 atoms, 72 k-points): 15 to 33 s each on 4 vCPUs (AMD EPYC), summing to 6.0 min.", "r²SCAN single point, 29 runs (30 atoms, 36 k-points): 14 to 23 s each on 16 vCPUs (AMD EPYC), summing to 8.2 min.", "r²SCAN DFPT permittivity and Born charges with their ground state (15 atoms, 49 k-points, further k-points of its own for the field's response): 11 s on 16 vCPUs (AMD EPYC).", "phonopy, phonon spectrum and thermal properties from given force constants (15 atoms): 4 s on 4 vCPUs (AMD EPYC).", "phonopy, phonon density of states from given force constants (15 atoms): 3 s on 4 vCPUs (AMD EPYC).", "phonopy, phonon dispersion from given force constants (15 atoms): 2 s on 4 vCPUs (AMD EPYC).", "Together these used 2.7 vCPU-hours."]}}